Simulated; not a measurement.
{"formula": "AgIn3Se5", "space_group": "P1", "property": "piezoelectric response", "method": {"name": "r²SCAN+rVV10, from the Berry phases and stresses of strained cells, the Born charges and the vibrations at Γ, at 0 K, with the response to a field in r²SCAN", "program": "dft", "known_error": "In our tests of r²SCAN on three crystals like wurtzite, d₃₃ was 2 to 20% from the measured one, and a soft crystal's coefficients, or those whose electrons' and atoms' parts largely cancel, can be much further off."}, "notes": ["The coefficients are the independent ones of one domain, in Voigt's notation, with x along a and y in the plane of a and b. e is for a held strain, and d for a free crystal. Both change sign in the inverted crystal.", "The remaining notes are on the crystal's structure and ground state.", "r²SCAN+rVV10 puts Cu's and Ag's filled d levels too high, so such a compound's gap is typically 0.6 to 1.1 eV too narrow, and can close."], "values": {"largest_longitudinal_e_C_per_m2": 0.34, "largest_longitudinal_d_pC_per_N": 7.6, "largest_shear_d_pC_per_N": 13.0, "size_of_hydrostatic_d_pC_per_N": 2.3, "largest_longitudinal_g_mV_m_per_N": 78.3, "largest_thickness_coupling_k2_percent": 2.0, "largest_shear_thickness_coupling_k2_percent": 3.0, "largest_clamped_film_e31f_C_per_m2": 0.26, "largest_harvesting_figure_GPa": 0.72, "e_C_per_m2": {"e11": 0.04, "e12": 0.12, "e13": -0.14, "e14": -0.13, "e15": 0.03, "e16": 0.02, "e21": 0.06, "e22": 0.01, "e23": 0.06, "e24": 0.04, "e25": -0.17, "e26": 0.09, "e31": 0.04, "e32": 0.06, "e33": 0.05, "e34": -0.01, "e35": -0.19, "e36": -0.13}, "d_pC_per_N": {"d11": 3.6, "d12": 0.9, "d13": -4.3, "d14": -8.0, "d15": 1.8, "d16": 0.5, "d21": 1.2, "d22": -0.2, "d23": 0.4, "d24": 3.3, "d25": -8.3, "d26": 4.4, "d31": -0.2, "d32": 0.5, "d33": 1.4, "d34": -0.7, "d35": -8.2, "d36": -4.8}}, "structure": {"cell": {"a": 5.833, "b": 7.163, "c": 7.208, "alpha": 80.8, "beta": 66.04, "gamma": 66.03}, "sites": [["Ag", "1a", 0, 0, 0], ["In", "1a", 0.3984, 0.7922, 0.3633], ["In", "1a", 0.5587, 0.1981, 0.5701], ["In", "1a", 0.7773, 0.5779, 0.789], ["Se", "1a", 0.1489, 0.3124, 0.9047], ["Se", "1a", 0.324, 0.6545, 0.0926], ["Se", "1a", 0.4916, 0.1216, 0.2652], ["Se", "1a", 0.7741, 0.4806, 0.4541], ["Se", "1a", 0.9285, 0.8963, 0.6819]], "relaxed_in": "r²SCAN+rVV10", "starting_structure": "a guess, made by putting other elements into another crystal's structure, and relaxing or resizing it with learned potentials"}, "ground_state": {"method": "r²SCAN+rVV10", "program": "dft", "energy_above_hull_meV_per_atom": 1, "magnetic_order": "none"}, "notes_on_the_results": {"notes": ["Elastic constants, with the atoms free and no field: C₁₁ = 45.6, C₁₂ = 30.9, C₁₃ = 29.3, C₂₂ = 61.6, C₂₃ = 21.0, C₃₃ = 51.0, C₄₄ = 13.3, C₅₅ = 22.2 and C₆₆ = 24.0 GPa, among others.", "The longitudinal e is largest in size along (x, y, z) = (−0.55, 0.37, 0.75), at +0.34 C/m². Of that, −0.56 comes from the electrons with the atoms held, and +0.90 from the atoms' shifts.", "A plate's most nearly longitudinal thickness vibration has a coupling k² of up to 2.0%, with the plate's normal along (x, y, z) = (−0.51, 0.35, 0.78). Along it, the static permittivity with the cell held is 10.6, and the stiffness against stretching is 61 GPa. A shear thickness vibration's k² is up to 3.0%, with the normal along (x, y, z) = (0.00, 0.36, 0.93). Its motion is along (x, y, z) = (1.00, −0.05, −0.05), with an e of 0.26 C/m² in size and a stiffness at zero field of 23.6 GPa. The static permittivity along that normal is 10.4.", "In a film that its substrate holds in the plane, the transverse coefficient e₃₁,f, which is the charge on its faces for a stretch in the plane, is up to 0.26 C/m² in size, with the film's normal along (x, y, z) = (0.58, 0.33, 0.75). With that normal, e₃₁,f is +0.26 C/m² for a stretch along (x, y, z) = (0.81, −0.16, −0.56), against +0.20 for one across that. Of the +0.26, −0.43 comes from the electrons with the atoms held, and +0.69 from the atoms' shifts. The harvesting figure e₃₁,f²/ε is up to 0.72 GPa, with the normal along (x, y, z) = (0.58, 0.32, 0.75), where the film's relative permittivity is 10.6.", "In size, the largest longitudinal d is 7.6 pC/N, along (x, y, z) = (−0.52, 0.38, 0.76). The largest voltage coefficient g of a plate with electrodes on its faces, which is d over the free crystal's permittivity, both along its normal, is 78.3 mV m/N, along (x, y, z) = (−0.51, 0.36, 0.78). The largest shear coefficient of any cut is 13.0 pC/N in size, with the field along (x, y, z) = (−0.74, 0.63, 0.25), and the shear in a plane that contains the field. The hydrostatic coefficient, which is the polarisation that an equal pressure on all sides gives, is 2.3 pC/N in size."]}, "run_times": {"this_property": ["r²SCAN+rVV10 finite-difference Γ-point phonons with their ground state (9 atoms, 120 k-points): 4.9 min on 16 vCPUs (AMD EPYC).", "r²SCAN DFPT permittivity and Born charges with their ground state (9 atoms, 120 k-points, further k-points of its own for the field's response): 1.9 min on 16 vCPUs (AMD EPYC).", "r²SCAN+rVV10 single point with Berry-phase polarisation, 13 runs (9 atoms, 392 k-points): 23 to 97 s each on 16 vCPUs, summing to 12 min.", "Together these used 5.0 vCPU-hours."]}}